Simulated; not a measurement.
{"formula": "CuZnIrO4", "space_group": "Imma", "property": "relaxed structure and formation energy", "method": {"name": "r²SCAN", "program": "Our DFT code, and our DFT code for spin–orbit coupling, in r²SCAN's locally collinear form", "known_error": "On oxides and halides in our tests, it missed measured formation enthalpies by 0.07 eV per atom and volumes by 1% on average. Its competing phases and elements may have used any of our builds. Put on one zero, their energies agreed within 0.13 meV per atom in nine of ten, but about one magnetic run in fifty ended in another state."}, "notes": ["A learned potential took the relaxation's first steps, and DFT finished it. No distortion of lower symmetry was looked for, except any that an order of spins or orbitals brings, so the crystal may be unstable against one.", "The hull is built from a list of measured and predicted phases of these elements, in the same method. Most of those were relaxed by a learned potential and then loosely by DFT, which in a few left the potential's cell as it was.", "In our tests the cohesive energies of 22 transition metals missed by 0.4 eV per atom on average, and a compound carries its elements' errors in proportion.", "A label such as O1 counts that element's sites, in the structure's order.", "The formation energy is relative to fcc Cu, hcp Zn, fcc Ir and O₂ molecules.", "Our list of phases has no other structure of this formula, so none was compared.", "r²SCAN binds monovalent Cu in oxides too weakly against divalent Cu and the metal, by about 0.1 eV for each Cu atom in our test against measurement. So it makes Cu₂O unstable against CuO and Cu, though the real one is stable.", "Without a U, r²SCAN can turn an insulating oxide or halide with moments into a metal.", "The magnetic orders were compared without spin–orbit coupling, which is strong on Ir, and can change which is lowest.", "r²SCAN can give a metal moments that are too large, or that the real one lacks, and can choose the wrong order."], "caution": "Some of these results are doubtful; see the notes after them.", "values": {"formation_energy_eV_per_atom": -1.008, "energy_above_hull_meV_per_atom": 86, "cohesive_energy_eV_per_atom": 4.42, "band_gap_eV": 0.0, "states_at_fermi_level_per_eV_per_atom": 0.2, "unenhanced_sommerfeld_coefficient_mJ_per_K2_per_mol_of_atoms": 0.47, "density_g_per_cm3": 8.24, "volume_Å3_per_atom": 11.09, "magnetic_order": "antiferromagnetic", "kind_of_order_is_decided_in_this_method": false, "net_moment_μB_per_formula_unit": 0.0, "formation_energy_with_spin_orbit_eV_per_atom": -1.03, "band_gap_with_spin_orbit_eV": 0.0, "states_at_fermi_level_with_spin_orbit_per_eV_per_atom": 0.09, "dimensions_of_bonding": 3, "is_polar": false, "nearest_neighbours_Å": {"Cu–O": 1.96, "Zn–O": 1.98, "Ir–O": 2.0}, "neighbours": {"Cu": "6 O (4 at 1.96 and 2 at 2.47 Å) [CuO₆ octahedron, uneven bonds, angles 81 to 99°]", "Zn": "4 O (2 at 1.98 and 2 at 2.00 Å) [ZnO₄ tetrahedron, angles 105 to 118°]", "Ir": "6 O (4 at 2.00 and 2 at 2.02 Å) [IrO₆ octahedron, angles 79 to 101°]", "O1": "2 Cu at 1.96 Å, 1 Zn at 2.00 Å and 1 Ir at 2.02 Å", "O2": "1 Zn at 1.98 Å, 2 Ir at 2.00 Å and 1 Cu at 2.47 Å"}, "shortest_distances_of_other_pairs_Å": {"Cu–Cu": 2.84, "Ir–Ir": 3.06, "Cu–Ir": 3.06, "Zn–Zn": 3.26, "Zn–Ir": 3.4, "Cu–Zn": 3.46}, "lowest_mixture_of_other_formulas": [{"formula": "IrO2", "space_group": "P4_2/mnm", "share_of_atoms": 0.429, "formation_energy_eV_per_atom": -0.949, "structure_is_from": "the Materials Project"}, {"formula": "CuO", "space_group": "C2/c", "share_of_atoms": 0.286, "formation_energy_eV_per_atom": -0.771, "structure_is_from": "the Materials Project"}, {"formula": "ZnO", "space_group": "P6_3mc", "share_of_atoms": 0.286, "formation_energy_eV_per_atom": -1.636, "structure_is_from": "the Materials Project"}], "energy_above_that_mixture_meV_per_atom": 86}, "structure": {"cell": {"a": 5.683, "b": 6.11, "c": 8.94}, "sites": [["Cu", "4c", 0.25, 0.25, 0.25], ["Zn", "4e", 0, 0.25, 0.6604], ["Ir", "4a", 0, 0, 0], ["O", "8h", 0, 0.0314, 0.2246], ["O", "8i", 0.2242, 0.25, 0.9741]], "relaxed_in": "r²SCAN", "before_relaxation": {"source": "a calculated one from the Alexandria database", "space_group": "Imma", "cell": {"a": 5.741, "b": 6.197, "c": 9.091}, "sites": [["Cu", "4c", 0.25, 0.25, 0.25], ["Zn", "4e", 0, 0.25, 0.6636], ["Ir", "4a", 0, 0, 0], ["O", "8h", 0, 0.036, 0.2205], ["O", "8i", 0.2238, 0.25, 0.97]]}}, "notes_on_the_results": {"notes": ["The values with spin–orbit coupling rest on a further run, with no atom moved and the spins started along c. All the others leave it out. In our tests on six compounds, our DFT code and VASP differed by 0.01 eV per atom on average in the coupling's effect on the formation energy. The states vary steeply with energy near the Fermi level, so their average can be far from the density at that level itself.", "The states at the Fermi level are averaged over about 0.1 eV. Its bands overlap so little that this average may be what gives it most of them, so they and the Sommerfeld coefficient are only rough.", "Through its 6 O, Cu shares edges with 2 Cu and 4 Ir, and corners with 6 Zn. Through its 4 O, Zn shares corners with 6 Cu and 6 Ir. Through its 6 O, Ir shares edges with 4 Cu and 2 Ir, and corners with 6 Zn.", "The magnetic order is undecided, since the lowest states are too close to rank with confidence.", "It has no gap, as the valence and conduction bands overlap, by at least 0.11 eV.", "With spin–orbit coupling any gap is at most 0.05 eV.", "With spin–orbit coupling, Ir's spin density can point many ways within each atom, and r²SCAN has no unique form for that. The run with it takes the locally collinear form, which follows the spin's direction at each point. The gap and Ir's spin can depend strongly on that choice, and on the code. The projected form, which is our DFT code's default and takes only the spin along one axis, tends to give narrower gaps, and the multicollinear form wider ones. None is known to be the most accurate. We haven't tested this form's energies or densities of states against another code."]}, "run_times": {"relaxation_and_ground_state": ["The learned potential PET-MAD, first guess at the structure, which DFT may not use (14 atoms): 16 s on 4 vCPUs (Intel Xeon).", "Our DFT code, r²SCAN single point, 5 runs (14 atoms): from 11 s (180 k-points, light settings) to 22 s (6×6×6 k-mesh, spin-polarised, light settings) on 4 vCPUs (AMD EPYC), summing to 82 s.", "Our DFT code, r²SCAN single point, 16 runs (spin-polarised): from 8 s (14 atoms, 180 k-points, light settings) to 1.8 min (28 atoms, 288 k-points) on 16 vCPUs (AMD EPYC), summing to 8.1 min.", "Our DFT code, r²SCAN relaxation (14 atoms, 245 k-points, spin-polarised, 8 steps): 91 s on 16 vCPUs (AMD EPYC).", "Our DFT code, r²SCAN relaxation, 4 runs (spin-polarised): from 18 s (14 atoms, 245 k-points, 5 steps) to 76 s (28 atoms, 147 k-points, 5 steps) on 16 vCPUs (AMD EPYC), summing to 2.9 min.", "Our DFT code, r²SCAN single point with band energies, 3 runs (28 atoms, 288 k-points, spin-polarised): from 43 s (bands at 31 k-points) to 1.9 min (bands at 165 k-points) on 16 vCPUs (AMD EPYC), summing to 3.3 min.", "Our DFT code, r²SCAN single point with band energies (28 atoms, 64 k-points, bands at 13 k-points, with the density of states on a finer mesh, spin-polarised): 64 s on 16 vCPUs (Intel Xeon).", "Our DFT code, r²SCAN+SOC single point with band energies (28 atoms, 64 k-points, bands at 13 k-points, with a search for the band edges over many further k-points, with the density of states on a finer mesh): 14 min on 16 vCPUs (Intel Xeon).", "Together these used 8.4 vCPU-hours."]}}